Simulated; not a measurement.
{"formula": "K12PaO7", "space_group": "R-3", "property": "Bader charges", "method": {"name": "r²SCAN+rVV10, with Bader's analysis of the density", "program": "our DFT code", "known_error": "In our tests on over 100 crystals, our DFT code's and VASP's mean charges of an element differed by 0.01 e in the median, and by about 0.3 e at most, in perchlorates, where our DFT code's match a calculation with all the electrons."}, "notes": ["Sites are numbered by element in the order of the structure's list, and are given only where an element's atoms differ by 0.05 e or more.", "A Bader charge is not an oxidation state: in a salt it's usually smaller, and in an alloy it also counts how the atoms share the space.", "Our own script averages the atoms' charges, and gives any maximum of the density on a bond between two like atoms of a non-metal or metalloid to those atoms.", "Electrons between the atoms, as in an electride, count as an atom's unless the density has a maximum there.", "The values leave out spin–orbit coupling.", "The remaining notes are on the crystal's structure and ground state.", "Few compounds of Pa have been made, so a missing competing phase is likelier than usual.", "DFT can miss strong correlation in the 5f bands of protactinium, so the real states at the Fermi level may be quite different.", "Without a U, r²SCAN+rVV10 can turn an insulating oxide or halide with moments into a metal.", "r²SCAN+rVV10 can give a metal moments that are too large, or that the real one lacks, and can choose the wrong order."], "caution": "The crystal's structure or ground state is in some doubt; see the notes after the results.", "structure": {"cell": {"a": 14.467, "c": 9.754}, "sites": [["K", "18f", 0.0447, 0.148, 0.3213], ["K", "18f", 0.0498, 0.5851, 0.6643], ["Pa", "3a", 0, 0, 0], ["O", "3b", 0, 0, 0.5], ["O", "18f", 0.0388, 0.1418, 0.8721]], "relaxed_in": "r²SCAN+rVV10", "starting_structure": "a calculated one from the Alexandria database"}, "values": {"mean_charges_e": {"K": 0.59, "Pa": 2.82, "O": -1.42}, "charges_of_unlike_sites_e": {"K1": 0.52, "K2": 0.67, "O1": -1.49, "O2": -1.41}, "mean_basin_volumes_Å3": {"K": 35.5, "Pa": 16.2, "O": 21.0}}, "ground_state": {"method": "r²SCAN+rVV10", "program": "our DFT code", "energy_above_hull_meV_per_atom": 48, "magnetic_order": "ferromagnetic", "kind_of_order_is_decided_in_this_method": false}, "notes_on_the_results": {"notes": ["The remaining notes are on the crystal's structure and ground state.", "The magnetic order is undecided, since a rougher run with opposed spins, which are slight within the atomic spheres, ended near or below parallel spins and wasn't followed up."]}, "run_times": {"this_property": ["Our DFT code, r²SCAN+rVV10 single point with Bader charges (20 atoms, 176 k-points, spin-polarised): 74 s on 16 vCPUs (Intel Xeon)."]}}